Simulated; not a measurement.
{"formula": "Cs4CdSb2", "space_group": "R-3m", "property": "effective masses", "method": {"name": "r²SCAN+rVV10 without spin–orbit coupling or phonons, as the bare bands' conductivity masses, averaged over each edge's carriers at 300 K", "program": "The DFT code and BoltzTraP2 26.3.1", "known_error": "In our tests against HSE06 with spin–orbit coupling, r²SCAN's mean masses were 8% off for the electrons of 12 semiconductors and 13% off for the holes of nine, which were mostly too light."}, "notes": ["A carrier's mass is the harmonic mean over directions.", "The distance to the next band is the least at one k-point, among the states within 0.1 eV of the edge.", "Spin–orbit coupling on its heavy atoms can change the masses markedly.", "Coordinates of k are in the reciprocal axes of the conventional cell.", "The remaining notes are on the crystal's structure and ground state.", "Without spin–orbit coupling, a narrow gap in r²SCAN+rVV10 of a compound of Sb, Te, Hg or Tl can be too wide as well as too narrow."], "structure": {"cell": {"a": 6.508, "c": 30.987}, "sites": [["Cs", "6c", 0, 0, 0.2078], ["Cs", "6c", 0, 0, 0.3778], ["Cd", "3a", 0, 0, 0], ["Sb", "6c", 0, 0, 0.0855]], "relaxed_in": "r²SCAN+rVV10", "starting_structure": "a calculated one from the Open Quantum Materials Database"}, "values": {"electron_mass_mₑ": 0.29, "electron_masses_by_direction_mₑ": {"in the ab plane": 0.3, "along c": 0.26}, "electron_density_of_states_mass_mₑ": 0.28, "effective_density_of_conduction_states_at_300_K_per_cm3": 3.8e+18, "conduction_bottom_at": "Γ", "distance_to_the_next_conduction_band_eV": 0.86, "hole_mass_mₑ": 1.6, "hole_masses_by_direction_mₑ": {"in the ab plane": 1.6, "along c": 1.7}, "hole_density_of_states_mass_mₑ": 3.1, "effective_density_of_valence_states_at_300_K_per_cm3": 1.4e+20, "valence_top_at": "zone-boundary point k = (0.5, 0, 0.5)", "distance_to_the_next_valence_band_eV": 0.23}, "ground_state": {"method": "r²SCAN+rVV10", "program": "dft", "energy_above_hull_meV_per_atom": 0, "magnetic_order": "none"}, "run_times": {"this_property": ["r²SCAN+rVV10 single point with band energies, 2 runs (7 atoms, 36 k-points): 12 s (bands at 28 k-points) and 14 s (bands at 22 k-points) on 4 vCPUs (Intel Xeon).", "r²SCAN+rVV10 single point with band energies, 4 runs (7 atoms, 36 k-points): from 7 s (bands at 173 k-points) to 24 s (bands at 320 k-points) on 16 vCPUs, summing to 60 s.", "BoltzTraP2, band interpolation and Boltzmann transport (7 atoms, 4 bands, 297 irreducible k-points): 8 s on 4 vCPUs (Intel Xeon).", "Together these used 18 vCPU-minutes."]}}